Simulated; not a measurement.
{"formula": "SrCu2GeS4", "space_group": "C2", "property": "lattice thermal conductivity", "of": {"temperature_K": 600}, "method": {"name": "the phonons' Boltzmann equation with three-phonon, four-phonon and isotope scattering, and wave-like tunnelling between branches, on forces from r²SCAN", "program": "The DFT code, phono3py 4.13 and FourPhonon 1.3, with our own scripts for the force constants", "known_error": "In our tests near 300 K, some in PBEsol, crystals that were too anharmonic for this method or had imaginary modes came out at 0.3 to 4 times the measured value."}, "notes": ["The crystal is taken as perfectly ordered, and any mixing of its elements on one kind of site, as in a solid solution, would usually lower the conductivity, and greatly if their masses differ widely.", "Wavevectors q are in the reciprocal axes of the conventional cell.", "The remaining notes are on the crystal's structure and ground state.", "r²SCAN puts Cu's and Ag's filled d levels too high, so such a compound's gap is typically 0.6 to 1.1 eV too narrow, and can close."], "caution": "Some of these results are doubtful; see the notes after them.", "structure": {"cell": {"a": 10.274, "b": 6.196, "c": 7.14, "beta": 131.76}, "sites": [["Sr", "2a", 0, 0, 0], ["Cu", "4c", 0.1915, 0.9521, 0.6235], ["Ge", "2b", 0, 0.5046, 0.5], ["S", "4c", 0.1649, 0.7196, 0.8349], ["S", "4c", 0.1693, 0.2846, 0.4922]], "relaxed_in": "r²SCAN", "starting_structure": "a calculated one from the Alexandria database"}, "values": {"conductivity_W_per_m_K": null}, "ground_state": {"method": "r²SCAN", "program": "dft", "energy_above_hull_meV_per_atom": 38, "magnetic_order": "none"}, "notes_on_the_results": {"notes": ["The conductivity isn't settled, since at 600 K the calculated widths of its phonons are on average 13.7% of their frequencies, and we trust this perturbation theory only up to 8%. Without four-phonon scattering, whose calculated rates are unsure once they are so high, the mean width would be 7.4%. The fitted force constants give no imaginary phonon.", "The solution itself came to 0.49 W/(m K), as a mean over directions. That and the figures below may be far off, and count as no values. In our tests, crystals that were too anharmonic mostly came out at 0.4 to 0.9 times their measured conductivities, but CuI at 4 times. The force constants were fitted to the forces in 178 randomly displaced supercells, with Born charges found by perturbation theory with r²SCAN.", "By direction, the solution came to 0.47 W/(m K) along a, 0.66 along b and 0.38 along c, and its principal values are 0.34, 0.47 and 0.66. The lowest lies 7° from the normal to a and b.", "The heat capacity is 1.91 MJ/(m³ K). In displacements as large as classical thermal motion's, the cubic forces are 30% of the harmonic ones. The strongest bonds set that figure, which says little of a loosely held atom. Over all the modes, most of which carry little heat, the phonons' widths are on average 13.7% of their frequencies, and would be 7.4% without four-phonon scattering. Four-phonon collisions make 39% of the scattering of those that carry the heat.", "Half of the heat is carried by phonons below 36 cm⁻¹, and nine tenths below 116, in a spectrum that reaches 410 and whose widest gap runs from 329 to 351. Half is carried by free paths of over 4.8 nm, in modes that hold 0.49% of the heat capacity. Half is carried by phonons that are faster than 2.1 km/s, and half by those that live longer than 2.2 ps. These medians follow whichever modes still carry the heat, so more scattering can raise them.", "By frequency, in steps of 20 cm⁻¹ from zero, the shares of the heat are 20, 36, 15, 8, 5, 7, 1, 1 and 2%, with 5% above 180. By branch, counted from the lowest at each wavevector, the first 6 carry 23, 24, 25, 2, 2 and 3%, and the other 18 together 20%.", "These are the 8 modes with the largest shares of the heat on this mesh of 1,386 wavevectors, each with its number of equivalent wavevectors, its frequency, speed and lifetime, and their joint share: branch 3 at q = (1/7, 1/11, 0), ×4, 35 cm⁻¹, 4.6 km/s, 3.7 ps, 3.3%; branch 3 at q = (0, 1/11, 0), ×2, 26 cm⁻¹, 5.2 km/s, 5.3 ps, 3.0%; branch 3 at q = (1/7, 0, −1/9), ×2, 21 cm⁻¹, 3.9 km/s, 6.5 ps, 2.3%; branch 3 at q = (0, 1/11, 1/9), ×4, 34 cm⁻¹, 4.0 km/s, 3.4 ps, 2.3%; branch 1 at q = (0, 1/11, 0), ×2, 11 cm⁻¹, 2.1 km/s, 23 ps, 2.2%; branch 1 at q = (1/7, 0, 0), ×2, 14 cm⁻¹, 2.1 km/s, 18 ps, 2.2%; branch 2 at q = (1/7, 0, 0), ×2, 15 cm⁻¹, 2.4 km/s, 13 ps, 2.1%; branch 3 at q = (1/7, 1/11, −1/9), ×4, 36 cm⁻¹, 4.8 km/s, 2.3 ps, 2.1%. The modes nearest Γ also stand for the longer waves that the mesh misses, so their shares, and those of the lowest frequencies, depend on the mesh. The four-phonon rates are sampled at random, so the lifetime and share of a mode that is scattered mostly that way can be far off.", "It would be 52% higher without four-phonon scattering, the same with one isotope of each element, and the same by relaxation times. Tunnelling between modes gives 46% of it, or 0.22 W/(m K), which is left out of the shares of the heat above. Our own correction for the longest sound waves, which phono3py's mesh samples poorly, gives 8% of the conductivity. In grains of 100 nm, whose walls scatter every phonon, it is 0.46 W/(m K), or 94% as much. That includes 0.22 W/(m K) of tunnelling, which was calculated again with the walls' scattering added to the modes' widths. Of the heat in those grains, tunnelling aside, half is carried below 39 cm⁻¹ and nine tenths below 120, and the lowest three branches carry 70%. With tunnelling, the conductivity within such a grain is 0.44 W/(m K) along a, 0.63 along b and 0.36 along c. Tunnelling isn't calculated again for the mean values without four-phonon scattering and with one isotope of each element, but is held at 0.22 W/(m K).", "By the fitted force constants, the lowest optical mode at Γ is 58 cm⁻¹, with 87% of its kinetic energy on Cu; and the lowest mode of the waves that double the cell, at q = (1/2, 1/2, 1/2), is 36 cm⁻¹, with 75% of its kinetic energy on Cu and 12% on Sr. Under 40 cm⁻¹ the fit can be off by tens of cm⁻¹, and can hide a weak instability. A mode can be low because its atoms are heavy, so these shares needn't show which atom is held most loosely.", "At 600 K its phonons are strongly damped. Heat then also shifts their frequencies, which is left out, and can change the value by a third or more.", "A separate calculation of its harmonic spectrum, by frozen waves, found no imaginary mode at its own wavevectors.", "The remaining notes are on the crystal's structure and ground state.", "The crystal lies 38 meV per atom above another structure of this formula, one from the Materials Project in space group P3_221."]}, "run_times": {"this_property": ["Drawing of randomly displaced supercells: 2 s on 4 vCPUs (AMD EPYC).", "r²SCAN single point, 62 runs: from 9 s (40 atoms, 9 k-points) to 27 s (40 atoms, 12 k-points) on 16 vCPUs, summing to 17 min.", "r²SCAN single point, 120 runs: from 11 s (24 atoms, 9 k-points) to 74 s (32 atoms, 12 k-points) on 4 vCPUs, summing to 82 min.", "r²SCAN DFPT permittivity and Born charges with their ground state (8 atoms, 144 k-points, further k-points of its own for the field's response): 33 s on 16 vCPUs (Intel Xeon).", "phono3py and FourPhonon, phonon Boltzmann transport with three-phonon scattering and randomly sampled four-phonon processes, after a fit of force constants to given forces (8 atoms, 1,386 three-phonon q-points): 5.3 min on 16 vCPUs (AMD EPYC).", "Together these used 12 vCPU-hours."]}}